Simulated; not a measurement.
{"formula": "CdZnSe2", "space_group": "Pmn2_1", "property": "refractive index and optical absorption", "method": {"name": "r²SCAN+rVV10 by independent particles, moved to HSE06's gap, without excitons, local fields, phonons or spin–orbit coupling", "program": "dft", "known_error": "In our tests on 54 crystals with direct gaps over 1.2 eV, it missed the refractive index measured below the gap by 3% on average, while Abbe numbers were about a quarter too high, and absorption near the edge was often only half the measured."}, "notes": ["The onsets share the error of HSE06's gap. In our tests on 150 semiconductors to which it gave 1 to 4 eV, HSE06 missed the measured gap by 0.3 eV on average, and was up to about 1 eV too narrow in ionic ones.", "The remaining notes are on the crystal's structure and ground state.", "The gap in r²SCAN+rVV10 is typically 20 to 30% too narrow, by our tests."], "caution": "Some of these results are doubtful; see the notes after them.", "structure": {"cell": {"a": 4.119, "b": 7.26, "c": 6.751}, "sites": [["Cd", "2a", 0, 0.0935, 0], ["Zn", "2a", 0, 0.4228, 0.4973], ["Se", "2a", 0, 0.1042, 0.6106], ["Se", "2a", 0, 0.4351, 0.1325]], "relaxed_in": "r²SCAN+rVV10", "starting_structure": "a calculated one from the Alexandria database"}, "values": {"refractive_index_at_long_wavelengths": 2.47, "electronic_permittivity": 6.12, "refractive_index_at_589_nm": 2.75, "refractive_index_at_589_nm_by_polarisation": {"along a": 2.71, "along b": 2.77, "along c": 2.78}, "birefringence_at_long_wavelengths": 0.028, "birefringence_at_589_nm": 0.076, "abbe_number": null, "onset_of_direct_absorption_at_1_per_μm_eV": 1.99, "onset_above_band_gap_eV": 0.14, "onset_of_direct_absorption_at_10_per_μm_eV": 3.42, "direct_absorption_at_589_nm_per_μm": 2.6, "efficiency_of_an_ideal_solar_cell_0.5_μm_thick_by_direct_absorption_percent": 22.3}, "ground_state": {"method": "r²SCAN+rVV10", "program": "dft", "energy_above_hull_meV_per_atom": 17, "magnetic_order": "none"}, "notes_on_the_results": {"notes": ["Every transition is moved up by 0.53 eV, which makes the least direct gap 1.85 eV, as in HSE06. That is also its band gap.", "The transition across r²SCAN+rVV10's least direct gap, at Γ, is allowed: its Kane energy 2|p|²/m is 3.27 eV, as a mean over polarisations (9.8 along a, 0.00 along b and 0.00 along c).", "Some polarisation reaches 1 per μm at 1.88 eV, and at 2.06 eV all of them do, a spread of 0.18 eV. By axis, it is first reached at 1.88 eV along a, 2.02 eV along b and 2.06 eV along c.", "Up to 9 eV, the mean ε₂, smoothed, has peaks of 9.6 at 5.4 eV and 9.3 at 7.2 eV.", "Light of 589 nm lies above the direct gap, so the index there is the real part of a complex one, which we haven't tested and which can change fast with the wavelength. The mean index rises by 0.0332 from 656 to 486 nm, for an Abbe number of 52.7, which doesn't count, since the crystal absorbs at or near those wavelengths.", "Sunlight (AM1.5G) offers 18.2 mA/cm² above the band gap of 1.85 eV, of which a film 500 nm thick on a mirror, with no reflection at its front, absorbs 15.6. With only the radiative loss of a perfect absorber with that gap, a film's efficiency would be 22.3%.", "Spin–orbit coupling, which is left out, narrows the band gap by 0.07 eV, and may move the onsets by as much.", "The remaining notes are on the crystal's structure and ground state.", "Another structure of this formula, one built by analogy in space group I-42d, lies 13 meV per atom below the crystal."]}, "run_times": {"this_property": ["HSE06 single point with band energies (8 atoms, 108 k-points, bands at 2 k-points): 35 s on 16 vCPUs (AMD EPYC).", "r²SCAN+rVV10 single point with independent-particle optics, 2 runs (8 atoms, 90 k-points): 30 s (1 k-point for the optics, 13 empty bands) and 4.2 min (38 empty bands) on 4 vCPUs (AMD EPYC).", "Together these used 28 vCPU-minutes."]}}